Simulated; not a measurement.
{"formula": "Pd5InS", "space_group": "P4/mmm", "property": "electron–phonon coupling and superconductivity", "method": {"name": "Harmonic phonons and their coupling to the electrons by linear response in r²SCAN, without spin–orbit coupling, and then the isotropic Eliashberg equations, with an assumed μ* of 0.13, the conventional value (arXiv:cond-mat/9604124), which we take at the phonons' root mean square energy", "program": "dft", "known_error": "In our tests on 39 superconductors it gave 0.3 to 5.5 times the measured transition temperature, and typically 1.3 times, on 20 its λ was typically 1.5 times the value inferred from experiment, and a few metals that hardly superconduct, or don't, got transitions of up to 12 K."}, "notes": ["The mesh of phonons stands for a supercell 12 Å wide. The electrons' smearing of 0.4 eV, with which the phonons were calculated, can hide a weak charge-density wave. For the sums over the Fermi surface, the phonons and their coupling were interpolated onto a much denser mesh.", "The anisotropic transition temperature is from equations that let the gap vary over the Fermi surface, and follow the density of states away from the Fermi level.", "A transition temperature of zero means that none was found down to 0.1 K."], "caution": "Some of these results are doubtful; see the notes after them.", "values": {"electron_phonon_coupling_lambda": 0.35, "lambda_by_the_element_that_moves": {"Pd": 0.23, "In": 0.04, "S": 0.09}, "three_lowest_branches_share_of_lambda_percent": 25, "most_strongly_coupled_share_of_the_zone_that_gives_half_of_lambda_percent": 40, "superconducting_temperature_K": 0.0, "superconducting_temperature_at_other_mu_star_K": {"0.10": 0.27, "0.16": 0}, "superconducting_temperature_anisotropic_K": 0.14, "sommerfeld_coefficient_with_phonon_enhancement_mJ_per_K2_per_mol_of_formula_units": 11, "states_of_both_spins_at_fermi_level_per_eV_per_atom": 0.47, "plasma_energy_eV": 3.2, "root_mean_square_fermi_speed_1e6_m_per_s": 0.36, "coupling_weighted_logarithmic_mean_phonon_energy_meV": 15, "coupling_weighted_root_mean_square_phonon_energy_meV": 20, "lambda_times_mean_square_phonon_energy_meV2": 140, "phonon_energy_below_which_half_of_lambda_lies_meV": 15, "highest_phonon_energy_meV": 34}, "structure": {"cell": {"a": 3.996, "c": 6.929}, "sites": [["Pd", "1a", 0, 0, 0], ["Pd", "4i", 0, 0.5, 0.2906], ["In", "1c", 0.5, 0.5, 0], ["S", "1b", 0, 0, 0.5]], "relaxed_in": "r²SCAN", "starting_structure": "a calculated one from the Alexandria database"}, "ground_state": {"method": "r²SCAN", "program": "dft", "energy_above_hull_meV_per_atom": 13, "magnetic_order": "none"}, "notes_on_the_results": {"notes": ["With an eighth of the points on the mesh for the Fermi surface, λ comes out within 1%. The full mesh's density of states is within 3% of the converged one. The phonons' own mesh wasn't refined. At q = (0.5, 0, 0), q = (0.5, 0, 0.5), q = (0.5, 0.5, 0) and q = (0.5, 0.5, 0.5) in the reciprocal axes of the cell that is given, where a distortion would double the primitive cell, the phonons are merely interpolated, so an instability there could be missed."]}, "run_times": {"this_property": ["r²SCAN single point, 2 runs (7 atoms): 6 s (96 k-points) and 15 s (810 k-points) on 4 vCPUs (Intel Xeon).", "r²SCAN relaxation (7 atoms, 384 k-points, 4 steps): 14 s on 4 vCPUs (Intel Xeon).", "r²SCAN DFPT electron–phonon coupling with its ground state, Boltzmann resistivity and Eliashberg equations (7 atoms, 486 k-points, 18-point q-mesh, 9,216-point fine k- and q-mesh): 5.4 min on 60 vCPUs (Intel Xeon).", "Together these used 5.5 vCPU-hours."]}}